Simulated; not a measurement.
{"formula": "YRh7", "space_group": "Fm-3m", "property": "relaxed structure and formation energy", "method": {"name": "r²SCAN", "program": "dft", "known_error": "On alloys and other crystals with few anions or none in our tests, it missed measured formation enthalpies by 0.05 eV per atom and volumes by 1.5% on average. Its competing phases and elements may have used any of our builds. Put on one zero, their energies agreed within 0.13 meV per atom in nine of ten, but about one magnetic run in fifty ended in another state."}, "notes": ["A learned potential took the relaxation's first steps, and DFT finished it. No distortion of lower symmetry was looked for, except any that an order of spins or orbitals brings, so the crystal may be unstable against one.", "The hull is built from a list of measured and predicted phases of these elements, in the same method. Most of those were relaxed by a learned potential and then loosely by DFT, which in a few left the potential's cell as it was.", "In our tests the cohesive energies of 22 transition metals missed by 0.4 eV per atom on average, and a compound carries its elements' errors in proportion.", "The states at the Fermi level are averaged over about 0.1 eV.", "A label such as Rh1 counts that element's sites, in the structure's order.", "The formation energy is relative to hcp Y (ferromagnetic in r²SCAN, unlike the real metal; the moments lower that metal by about 40 meV per Y atom) and fcc Rh.", "Our list of phases has no other structure of this formula, so none was compared."], "values": {"formation_energy_eV_per_atom": -0.252, "energy_above_hull_meV_per_atom": 47, "cohesive_energy_eV_per_atom": 5.53, "band_gap_eV": 0.0, "states_at_fermi_level_per_eV_per_atom": 0.87, "unenhanced_sommerfeld_coefficient_mJ_per_K2_per_mol_of_atoms": 2.06, "density_g_per_cm3": 11.36, "volume_Å3_per_atom": 14.78, "magnetic_order": "none", "dimensions_of_bonding": 3, "is_polar": false, "nearest_neighbours_Å": {"Rh–Rh": 2.75, "Y–Rh": 2.75}, "neighbours": {"Y": "12 Rh at 2.75 Å [cuboctahedron]", "Rh1": "12 Rh at 2.75 Å [cuboctahedron]", "Rh2": "2 Y at 2.75 Å and 10 Rh at 2.75 Å [cuboctahedron]"}, "lowest_mixture_of_other_formulas": [{"formula": "YRh3", "space_group": "P6_3/mmc", "share_of_atoms": 0.5, "formation_energy_eV_per_atom": -0.598, "structure_is_from": "the Materials Project"}, {"formula": "Rh", "share_of_atoms": 0.5}], "energy_above_that_mixture_meV_per_atom": 47}, "structure": {"cell": {"a": 7.792}, "sites": [["Y", "4a", 0, 0, 0], ["Rh", "4b", 0.5, 0.5, 0.5], ["Rh", "24d", 0, 0.25, 0.25]], "relaxed_in": "r²SCAN", "before_relaxation": {"source": "a calculated one from the Alexandria database", "space_group": "Fm-3m", "cell": {"a": 7.87}, "sites": [["Y", "4a", 0, 0, 0], ["Rh", "4b", 0.5, 0.5, 0.5], ["Rh", "24d", 0, 0.25, 0.25]]}}, "notes_on_the_results": {"notes": ["No lower state came from starting with parallel or opposed spins."]}, "run_times": {"relaxation_and_ground_state": ["The learned potential PET-MAD, first guess at the structure, which DFT may not use (8 atoms): 10 s on 4 vCPUs (AMD EPYC).", "r²SCAN single point, 17 runs (8 atoms): from 5 s (432 k-points, light settings) to 15 s (7×7×7 k-mesh, spin-polarised, light settings) on 4 vCPUs (AMD EPYC), summing to 2.8 min.", "r²SCAN single point (16 atoms, 216 k-points, spin-polarised, light settings): 25 s on 16 vCPUs (AMD EPYC).", "r²SCAN relaxation (8 atoms, 7×7×7 k-mesh, 5 steps): 9 s on 4 vCPUs (AMD EPYC).", "r²SCAN single point with band energies (8 atoms, 7×7×7 k-mesh, bands at 72 k-points): 11 s on 4 vCPUs (AMD EPYC).", "Together these used 20 vCPU-minutes."]}}